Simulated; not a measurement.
{"material": "amorphous Hf₀.₆Zr₀.₄O₂ on SiGe", "family": "amorphous insulators on silicon, germanium and other cubic channels", "design": {"channel": "SiGe", "host": "Hf", "guest": "Zr", "share": 0.4, "nitrogen": 0}, "what": "one periodic stack of amorphous Hf₀.₆Zr₀.₄O₂ and SiGe(001), with two interfaces", "formula": "Hf24Zr16Ge44O96Si44", "method": "A stack is periodic, with two abrupt interfaces on SiGe(001), and has no native oxide, interlayer, hydrogen or fixed charge. The insulator has just enough extra anions to take the electrons of the faces' cut bonds. The channel is an unstrained, ordered cell of eight atoms, and not a random alloy. The insulator was melted and quenched between the faces by the learned potential PET-MAD, with every mass set to 25 u, under restraints that keep the channel whole, its back bonds free of anions, the anions apart and the film unpolarised. Then r²SCAN relaxed it for up to about eight steps at one k-point, with the channel's inner planes held, and lined up the two sides by the potentials at their atoms. The insulator's edges are medians over 6 cells of the glass alone, which PET-MAD quenched and r²SCAN relaxed. They are from PBE0 with 1/ε∞ of exact exchange, in one snapshot of PET-MAD's zero-point and 300 K vibrations. The channel's edges are HSE06's at r²SCAN's lattice, with the valence edge raised as spin–orbit coupling raises r²SCAN's. The code is our DFT code, but for the channel's lattice and spin–orbit shift and the glass's ε∞, which are VASP's.", "check_against_measurements": {"summary": "This method failed its check, against internal photoemission from one group on 12 channels and photoemission from seven groups on silicon. Between channels, a change in the insulator's conduction edge over the channel's valence edge was 0.68 eV off (root mean square), where 0.5 was allowed and predicting no change gives 0.70. A change of insulator was 0.69 eV off for electrons, against 0.64, and 0.87 for holes, against 0.92. Without silica, both were about twice as far off as predicting no change. Against internal photoemission, the conduction edges of insulators other than silica lay 0.5 eV too low on silicon, on average, and 0.5 eV too high on germanium. Barriers for holes were 0.7 eV too high on average, and Al₂O₃'s and HfO₂'s on silicon 0.9 to 2.3 eV too high. Nine of the alloy channels weren't compared, SiGe among them. The channel's gap, which the barrier for electrons subtracts, is unchecked, as are the density, the permittivity and the bonds.", "properties": {}}, "caveats": ["The potential feels no long-range field, and it sets where the ions near the interface end up, and so the interface's dipole. Melting eight pairs again in r²SCAN moved their mean barriers by up to 0.7 eV, and the standard errors leave that out.", "A stack has a gap if r²SCAN gives it over 0.3 eV at its one k-point. The others are averaged in, and the mean is unsound if they are the majority.", "By our own rule, a cell is partly crystallised if its cations' strongest Bragg peak is over half a perfect crystal's. Glassy ones have 0.15 to 0.4 of it, and some lie between.", "The hybrid's gaps of these glasses can miss those of real films by about 2 eV either way. Silica's is 9.9 eV against a measured 8.9 (Afanas'ev and Stesmans, 2000)."], "this_stack": {"electron_barrier_ev": 1.443, "hole_barrier_ev": 3.474, "r2scan_gap_at_one_k_point_ev": 0.47}, "mean_of_all_stacks": {"electron_barrier_ev": 1.803, "hole_barrier_ev": 3.114, "percent_with_a_gap": 90.0}, "partly_crystallised": false, "strongest_bragg_peak_of_the_cations": 0.242, "mean_atom_of_the_channel_faces": {"bonds_to_insulator_anions": 2.062, "bonds_to_insulator_cations": 0.0, "bonds_along_the_face": 0.0, "share_with_under_four_bonds": 0.062}, "largest_force_left_ev_angstrom": 0.136, "quench_ps": 13.8, "structure_from_learned_potential": {"lattice_angstrom": [[11.106, 0.0, 0.0], [0.0, 11.106, 0.0], [0.0, 0.0, 31.238]], "sites_fractional": [["Si", 0.9871, 0.974, 0.4521], ["Ge", 0.2572, 0.2618, 0.4377], ["Si", 0.053, 0.4943, 0.4664], ["Ge", 0.2367, 0.7233, 0.4454], ["Si", 0.525, 0.0221, 0.4433], ["Ge", 0.7342, 0.2299, 0.4402], ["Si", 0.4736, 0.4664, 0.4474], ["Ge", 0.7821, 0.7596, 0.445], ["Si", 0.107, 0.3869, 0.402], ["Ge", 0.3834, 0.1216, 0.398], ["Si", 0.1212, 0.8725, 0.4038], ["Ge", 0.3841, 0.6167, 0.4017], ["Si", 0.6185, 0.3764, 0.4006], ["Ge", 0.8876, 0.1151, 0.4025], ["Si", 0.6277, 0.8729, 0.4028], ["Ge", 0.8967, 0.6127, 0.3997], ["Si", 0.0012, 0.2491, 0.3573], ["Ge", 0.2445, 0.9975, 0.3573], ["Si", 0.0055, 0.7521, 0.3556], ["Ge", 0.2456, 0.5009, 0.3567], ["Si", 0.5046, 0.252, 0.3546], ["Ge", 0.7496, 0.9991, 0.3567], ["Si", 0.5049, 0.7491, 0.3577], ["Ge", 0.7473, 0.5032, 0.357], ["Si", 0.1223, 0.125, 0.3111], ["Ge", 0.3778, 0.375, 0.3111], ["Si", 0.1223, 0.625, 0.3111], ["Ge", 0.3778, 0.875, 0.3111], ["Si", 0.6223, 0.125, 0.3111], ["Ge", 0.8778, 0.375, 0.3111], ["Si", 0.6223, 0.625, 0.3111], ["Ge", 0.8778, 0.875, 0.3111], ["Si", 0.0027, 0.0, 0.2666], ["Ge", 0.2472, 0.25, 0.2666], ["Si", 0.0027, 0.5, 0.2666], ["Ge", 0.2472, 0.75, 0.2666], ["Si", 0.5027, 0.0, 0.2666], ["Ge", 0.7472, 0.25, 0.2666], ["Si", 0.5027, 0.5, 0.2666], ["Ge", 0.7472, 0.75, 0.2666], ["Si", 0.1223, 0.375, 0.2222], ["Ge", 0.3778, 0.125, 0.2222], ["Si", 0.1223, 0.875, 0.2222], ["Ge", 0.3778, 0.625, 0.2222], ["Si", 0.6223, 0.375, 0.2222], ["Ge", 0.8778, 0.125, 0.2222], ["Si", 0.6223, 0.875, 0.2222], ["Ge", 0.8778, 0.625, 0.2222], ["Si", 0.0027, 0.25, 0.1778], ["Ge", 0.2472, 0.0, 0.1778], ["Si", 0.0027, 0.75, 0.1778], ["Ge", 0.2472, 0.5, 0.1778], ["Si", 0.5027, 0.25, 0.1778], ["Ge", 0.7472, 0.0, 0.1778], ["Si", 0.5027, 0.75, 0.1778], ["Ge", 0.7472, 0.5, 0.1778], ["Si", 0.1223, 0.125, 0.1333], ["Ge", 0.3778, 0.375, 0.1333], ["Si", 0.1223, 0.625, 0.1333], ["Ge", 0.3778, 0.875, 0.1333], ["Si", 0.6223, 0.125, 0.1333], ["Ge", 0.8778, 0.375, 0.1333], ["Si", 0.6223, 0.625, 0.1333], ["Ge", 0.8778, 0.875, 0.1333], ["Si", 0.0018, 0.0016, 0.0894], ["Ge", 0.2475, 0.2498, 0.09], ["Si", 0.002, 0.5015, 0.0868], ["Ge", 0.2432, 0.7522, 0.088], ["Si", 0.5004, 0.0035, 0.0878], ["Ge", 0.7459, 0.2479, 0.0847], ["Si", 0.5044, 0.499, 0.0894], ["Ge", 0.7472, 0.7498, 0.0883], ["Si", 0.1247, 0.3709, 0.0445], ["Ge", 0.3785, 0.1343, 0.0438], ["Si", 0.0981, 0.8613, 0.0453], ["Ge", 0.3807, 0.6241, 0.0464], ["Si", 0.6117, 0.3748, 0.041], ["Ge", 0.8846, 0.1233, 0.0403], ["Si", 0.6182, 0.8742, 0.0446], ["Ge", 0.8832, 0.6354, 0.0418], ["Si", 0.0278, 0.2363, 0.9964], ["Ge", 0.227, 0.0047, 0.0102], ["Si", 0.9478, 0.7556, 0.9782], ["Ge", 0.2644, 0.4895, 0.0017], ["Si", 0.4681, 0.278, 0.9944], ["Ge", 0.7635, 0.9738, 0.9984], ["Si", 0.5161, 0.7298, 0.0015], ["Ge", 0.7307, 0.5197, 0.9995], ["O", 0.9671, 0.6322, 0.9492], ["O", 0.4776, 0.6025, 0.6057], ["O", 0.3247, 0.4517, 0.6357], ["O", 0.461, 0.7781, 0.9568], ["Zr", 0.4735, 0.0711, 0.694], ["Hf", 0.0827, 0.6004, 0.8089], ["Hf", 0.6514, 0.4703, 0.7695], ["Hf", 0.7541, 0.8506, 0.548], ["O", 0.3141, 0.5149, 0.5533], ["O", 0.3697, 0.7993, 0.5972], ["O", 0.378, 0.2163, 0.662], ["Zr", 0.9987, 0.6648, 0.6247], ["O", 0.5514, 0.0493, 0.625], ["O", 0.3954, 0.9384, 0.6602], ["O", 0.7511, 0.134, 0.7761], ["O", 0.1213, 0.6225, 0.4626], ["Zr", 0.1761, 0.3942, 0.5623], ["Hf", 0.1451, 0.6932, 0.9166], ["O", 0.1618, 0.6108, 0.6616], ["O", 0.5842, 0.9026, 0.9029], ["O", 0.2042, 0.5756, 0.9597], ["O", 0.3391, 0.4909, 0.7154], ["O", 0.7925, 0.9239, 0.8187], ["O", 0.95, 0.8001, 0.6706], ["O", 0.7918, 0.7144, 0.8785], ["Zr", 0.8369, 0.5632, 0.5346], ["O", 0.7741, 0.4757, 0.9468], ["O", 0.4, 0.8561, 0.8399], ["O", 0.3057, 0.3389, 0.8343], ["O", 0.1922, 0.871, 0.8896], ["Hf", 0.6073, 0.2178, 0.8164], ["O", 0.213, 0.224, 0.5441], ["O", 0.2613, 0.5728, 0.8048], ["O", 0.368, 0.3777, 0.9798], ["O", 0.6772, 0.0272, 0.7058], ["O", 0.1821, 0.8374, 0.6944], ["O", 0.8881, 0.7153, 0.5674], ["O", 0.1456, 0.7743, 0.6034], ["O", 0.1078, 0.1925, 0.6982], ["O", 0.2715, 0.9778, 0.56], ["O", 0.7816, 0.3547, 0.7422], ["O", 0.5991, 0.2225, 0.6848], ["Hf", 0.9346, 0.4632, 0.9208], ["O", 0.0286, 0.4519, 0.7851], ["O", 0.4946, 0.549, 0.7935], ["O", 0.7347, 0.8735, 0.6116], ["O", 0.9602, 0.0196, 0.8864], ["Zr", 0.1552, 0.1402, 0.7607], ["O", 0.409, 0.046, 0.898], ["O", 0.7855, 0.0199, 0.5366], ["O", 0.06, 0.5905, 0.874], ["O", 0.1058, 0.4132, 0.5048], ["O", 0.3662, 0.3701, 0.4569], ["Zr", 0.2291, 0.9058, 0.6346], ["O", 0.6257, 0.6428, 0.9795], ["O", 0.8308, 0.8682, 0.7371], ["O", 0.8629, 0.5575, 0.6393], ["Hf", 0.6796, 0.96, 0.7673], ["O", 0.7071, 0.2413, 0.591], ["O", 0.2469, 0.3027, 0.747], ["O", 0.5091, 0.9234, 0.7371], ["O", 0.595, 0.5642, 0.7144], ["O", 0.0531, 0.8312, 0.9526], ["Hf", 0.7976, 0.7335, 0.8167], ["O", 0.7894, 0.5671, 0.7921], ["O", 0.8208, 0.831, 0.9714], ["O", 0.3238, 0.0651, 0.7348], ["Zr", 0.2468, 0.33, 0.6793], ["Hf", 0.5365, 0.8639, 0.6225], ["Hf", 0.5325, 0.7362, 0.7289], ["O", 0.2733, 0.9487, 0.9596], ["Hf", 0.7798, 0.4148, 0.6176], ["O", 0.1807, 0.1585, 0.8993], ["O", 0.1188, 0.0431, 0.6199], ["O", 0.4554, 0.9713, 0.4847], ["Hf", 0.0093, 0.1822, 0.6434], ["O", 0.7421, 0.7138, 0.4998], ["O", 0.9712, 0.7526, 0.8009], ["Zr", 0.5394, 0.2336, 0.6175], ["O", 0.3688, 0.7608, 0.7627], ["O", 0.6249, 0.8053, 0.6772], ["O", 0.1075, 0.1129, 0.9826], ["O", 0.6232, 0.1215, 0.458], ["O", 0.6395, 0.7741, 0.7809], ["O", 0.7903, 0.274, 0.4907], ["O", 0.883, 0.8772, 0.467], ["O", 0.5168, 0.3223, 0.7718], ["Hf", 0.3771, 0.8716, 0.9079], ["Hf", 0.8723, 0.073, 0.8374], ["O", 0.9735, 0.1656, 0.5761], ["O", 0.7145, 0.0534, 0.9541], ["Zr", 0.4059, 0.6741, 0.8331], ["Hf", 0.4766, 0.5206, 0.6644], ["Hf", 0.8183, 0.1938, 0.5454], ["O", 0.3114, 0.684, 0.8885], ["O", 0.299, 0.7611, 0.4965], ["Hf", 0.3843, 0.9537, 0.7852], ["O", 0.1279, 0.3173, 0.6271], ["Hf", 0.1259, 0.0799, 0.5512], ["Hf", 0.3556, 0.4159, 0.7813], ["O", 0.984, 0.1908, 0.8013], ["O", 0.4098, 0.6932, 0.6781], ["Zr", 0.6486, 0.7393, 0.9147], ["O", 0.5072, 0.2263, 0.8677], ["O", 0.8836, 0.068, 0.6735], ["O", 0.4711, 0.3147, 0.567], ["O", 0.1007, 0.6696, 0.7467], ["Zr", 0.1102, 0.0076, 0.92], ["O", 0.5481, 0.6621, 0.8734], ["O", 0.7079, 0.3643, 0.8208], ["O", 0.9123, 0.385, 0.8658], ["Zr", 0.7966, 0.9048, 0.6721], ["Hf", 0.2512, 0.6702, 0.7132], ["Zr", 0.3897, 0.8719, 0.5317], ["O", 0.569, 0.8469, 0.5558], ["Hf", 0.5896, 0.0917, 0.9103], ["Zr", 0.2745, 0.6269, 0.605], ["O", 0.0512, 0.0306, 0.4945], ["Hf", 0.322, 0.1832, 0.8641], ["O", 0.5249, 0.2061, 0.9556], ["O", 0.8615, 0.2934, 0.6579], ["O", 0.7231, 0.1357, 0.8643], ["Zr", 0.7642, 0.2005, 0.7067], ["O", 0.8828, 0.4004, 0.5647], ["O", 0.6836, 0.5177, 0.5641], ["O", 0.0756, 0.9789, 0.759], ["Hf", 0.5024, 0.4846, 0.5553], ["O", 0.2703, 0.0832, 0.8134], ["O", 0.5232, 0.5162, 0.4926], ["O", 0.101, 0.5509, 0.586], ["O", 0.9129, 0.52, 0.4789], ["O", 0.9924, 0.3259, 0.957], ["O", 0.5366, 0.0457, 0.8014], ["Hf", 0.0139, 0.8286, 0.7357], ["O", 0.5991, 0.4104, 0.6367], ["Zr", 0.8918, 0.3557, 0.8036]]}, "structure_after_r2scan": {"lattice_angstrom": [[11.106, 0.0, 0.0], [0.0, 11.106, 0.0], [0.0, 0.0, 31.238]], "sites_fractional": [["Si", 0.9888, 0.9746, 0.4511], ["Ge", 0.2516, 0.2608, 0.4436], ["Si", 0.0563, 0.4933, 0.4656], ["Ge", 0.2378, 0.7235, 0.4452], ["Si", 0.5232, 0.0247, 0.4415], ["Ge", 0.7335, 0.2296, 0.4396], ["Si", 0.4728, 0.466, 0.446], ["Ge", 0.7854, 0.7603, 0.4441], ["Si", 0.1019, 0.3934, 0.4009], ["Ge", 0.379, 0.13, 0.3979], ["Si", 0.1241, 0.8723, 0.4041], ["Ge", 0.3836, 0.618, 0.4015], ["Si", 0.6181, 0.3739, 0.4006], ["Ge", 0.8873, 0.1164, 0.4028], ["Si", 0.6275, 0.8717, 0.4025], ["Ge", 0.8944, 0.613, 0.3974], ["Si", 0.0009, 0.2499, 0.3572], ["Ge", 0.2468, 0.9984, 0.357], ["Si", 0.0069, 0.7524, 0.3556], ["Ge", 0.2452, 0.5004, 0.3566], ["Si", 0.5044, 0.2502, 0.354], ["Ge", 0.75, 0.9984, 0.3566], ["Si", 0.5045, 0.7489, 0.357], ["Ge", 0.7453, 0.5, 0.3564], ["Si", 0.1223, 0.125, 0.3111], ["Ge", 0.3778, 0.375, 0.3111], ["Si", 0.1223, 0.625, 0.3111], ["Ge", 0.3778, 0.875, 0.3111], ["Si", 0.6223, 0.125, 0.3111], ["Ge", 0.8778, 0.375, 0.3111], ["Si", 0.6223, 0.625, 0.3111], ["Ge", 0.8778, 0.875, 0.3111], ["Si", 0.0027, 0.0, 0.2666], ["Ge", 0.2472, 0.25, 0.2666], ["Si", 0.0027, 0.5, 0.2666], ["Ge", 0.2472, 0.75, 0.2666], ["Si", 0.5027, 0.0, 0.2666], ["Ge", 0.7472, 0.25, 0.2666], ["Si", 0.5027, 0.5, 0.2666], ["Ge", 0.7472, 0.75, 0.2666], ["Si", 0.1223, 0.375, 0.2222], ["Ge", 0.3778, 0.125, 0.2222], ["Si", 0.1223, 0.875, 0.2222], ["Ge", 0.3778, 0.625, 0.2222], ["Si", 0.6223, 0.375, 0.2222], ["Ge", 0.8778, 0.125, 0.2222], ["Si", 0.6223, 0.875, 0.2222], ["Ge", 0.8778, 0.625, 0.2222], ["Si", 0.0027, 0.25, 0.1778], ["Ge", 0.2472, 0.0, 0.1778], ["Si", 0.0027, 0.75, 0.1778], ["Ge", 0.2472, 0.5, 0.1778], ["Si", 0.5027, 0.25, 0.1778], ["Ge", 0.7472, 0.0, 0.1778], ["Si", 0.5027, 0.75, 0.1778], ["Ge", 0.7472, 0.5, 0.1778], ["Si", 0.1223, 0.125, 0.1333], ["Ge", 0.3778, 0.375, 0.1333], ["Si", 0.1223, 0.625, 0.1333], ["Ge", 0.3778, 0.875, 0.1333], ["Si", 0.6223, 0.125, 0.1333], ["Ge", 0.8778, 0.375, 0.1333], ["Si", 0.6223, 0.625, 0.1333], ["Ge", 0.8778, 0.875, 0.1333], ["Si", 0.0031, 0.0007, 0.0893], ["Ge", 0.2491, 0.2486, 0.0902], ["Si", 0.0018, 0.5013, 0.0867], ["Ge", 0.2428, 0.753, 0.0881], ["Si", 0.5007, 0.0029, 0.0882], ["Ge", 0.7455, 0.2476, 0.0853], ["Si", 0.5029, 0.4996, 0.0892], ["Ge", 0.7485, 0.7483, 0.0886], ["Si", 0.125, 0.3693, 0.0449], ["Ge", 0.3793, 0.1319, 0.0432], ["Si", 0.098, 0.8605, 0.0441], ["Ge", 0.3775, 0.6233, 0.0452], ["Si", 0.6103, 0.3724, 0.0413], ["Ge", 0.8833, 0.1215, 0.0405], ["Si", 0.6186, 0.8723, 0.0451], ["Ge", 0.8817, 0.6325, 0.0408], ["Si", 0.0289, 0.2324, 0.9978], ["Ge", 0.2283, 0.0026, 0.0108], ["Si", 0.9483, 0.754, 0.9796], ["Ge", 0.2635, 0.4839, 0.0012], ["Si", 0.4686, 0.276, 0.9953], ["Ge", 0.7627, 0.9714, 0.9989], ["Si", 0.5184, 0.7279, 0.0022], ["Ge", 0.7295, 0.5156, 0.0004], ["O", 0.9684, 0.6305, 0.9496], ["O", 0.4813, 0.6019, 0.6041], ["O", 0.3308, 0.4518, 0.6355], ["O", 0.4675, 0.7811, 0.9574], ["Zr", 0.4777, 0.0696, 0.6933], ["Hf", 0.0888, 0.6038, 0.8086], ["Hf", 0.6544, 0.4683, 0.7695], ["Hf", 0.7578, 0.8518, 0.5471], ["O", 0.3153, 0.5087, 0.553], ["O", 0.3731, 0.7985, 0.596], ["O", 0.3823, 0.2154, 0.6612], ["Zr", 0.0007, 0.6671, 0.6229], ["O", 0.5562, 0.0469, 0.6243], ["O", 0.3996, 0.9379, 0.6589], ["O", 0.7541, 0.133, 0.7756], ["O", 0.1249, 0.622, 0.4639], ["Zr", 0.1725, 0.3924, 0.5619], ["Hf", 0.1464, 0.692, 0.9173], ["O", 0.1678, 0.6126, 0.6596], ["O", 0.5873, 0.9045, 0.9031], ["O", 0.1998, 0.5636, 0.9577], ["O", 0.343, 0.4935, 0.7149], ["O", 0.7985, 0.9242, 0.8178], ["O", 0.9527, 0.7991, 0.6697], ["O", 0.7956, 0.7192, 0.8788], ["Zr", 0.8383, 0.5636, 0.533], ["O", 0.7776, 0.4713, 0.9479], ["O", 0.4026, 0.8544, 0.8397], ["O", 0.3062, 0.3336, 0.8324], ["O", 0.1947, 0.8709, 0.8895], ["Hf", 0.6093, 0.2161, 0.8165], ["O", 0.2208, 0.2242, 0.5455], ["O", 0.2667, 0.5707, 0.8067], ["O", 0.367, 0.3728, 0.9793], ["O", 0.6813, 0.0275, 0.7052], ["O", 0.187, 0.8386, 0.6915], ["O", 0.8912, 0.715, 0.5666], ["O", 0.1487, 0.7752, 0.6014], ["O", 0.1131, 0.1908, 0.6972], ["O", 0.2743, 0.9784, 0.5599], ["O", 0.7849, 0.3548, 0.7417], ["O", 0.6037, 0.2217, 0.6841], ["Hf", 0.9382, 0.461, 0.9231], ["O", 0.031, 0.4578, 0.7847], ["O", 0.4995, 0.5476, 0.7945], ["O", 0.739, 0.8693, 0.6108], ["O", 0.9637, 0.0199, 0.8848], ["Zr", 0.1602, 0.1407, 0.7601], ["O", 0.4119, 0.0462, 0.8981], ["O", 0.7937, 0.0211, 0.5376], ["O", 0.0636, 0.5973, 0.8728], ["O", 0.1058, 0.4092, 0.5041], ["O", 0.3632, 0.3746, 0.457], ["Zr", 0.2339, 0.9075, 0.6313], ["O", 0.6278, 0.6413, 0.98], ["O", 0.8351, 0.8696, 0.7358], ["O", 0.8685, 0.5562, 0.6381], ["Hf", 0.6847, 0.9601, 0.7666], ["O", 0.7132, 0.2393, 0.5909], ["O", 0.2503, 0.3036, 0.746], ["O", 0.5134, 0.9226, 0.7364], ["O", 0.5982, 0.563, 0.7145], ["O", 0.0514, 0.8298, 0.9518], ["Hf", 0.8004, 0.7337, 0.817], ["O", 0.7904, 0.565, 0.7935], ["O", 0.8199, 0.8292, 0.9711], ["O", 0.3292, 0.0651, 0.7345], ["Zr", 0.2518, 0.3301, 0.6787], ["Hf", 0.5399, 0.8599, 0.622], ["Hf", 0.5376, 0.7356, 0.7286], ["O", 0.2745, 0.9461, 0.9597], ["Hf", 0.7836, 0.4146, 0.6165], ["O", 0.1826, 0.155, 0.8989], ["O", 0.1193, 0.0429, 0.6182], ["O", 0.454, 0.9751, 0.4835], ["Hf", 0.0136, 0.1824, 0.6429], ["O", 0.7455, 0.7138, 0.4991], ["O", 0.9718, 0.751, 0.7986], ["Zr", 0.5448, 0.2312, 0.6169], ["O", 0.3739, 0.7593, 0.7616], ["O", 0.6302, 0.805, 0.6769], ["O", 0.1092, 0.1109, 0.9828], ["O", 0.6237, 0.1204, 0.4573], ["O", 0.645, 0.7738, 0.7804], ["O", 0.7881, 0.2748, 0.4904], ["O", 0.8847, 0.8779, 0.4667], ["O", 0.5194, 0.3221, 0.7721], ["Hf", 0.3795, 0.8723, 0.9087], ["Hf", 0.8753, 0.0748, 0.8365], ["O", 0.9811, 0.1733, 0.5748], ["O", 0.7175, 0.0531, 0.9543], ["Zr", 0.4115, 0.6722, 0.835], ["Hf", 0.4817, 0.5214, 0.6632], ["Hf", 0.8238, 0.1965, 0.5446], ["O", 0.3153, 0.6849, 0.8902], ["O", 0.3023, 0.7623, 0.4962], ["Hf", 0.3882, 0.9515, 0.7849], ["O", 0.1304, 0.3201, 0.6274], ["Hf", 0.1297, 0.0817, 0.5499], ["Hf", 0.3582, 0.4169, 0.7811], ["O", 0.9875, 0.194, 0.8004], ["O", 0.4186, 0.695, 0.6767], ["Zr", 0.6548, 0.7438, 0.9166], ["O", 0.5084, 0.2256, 0.867], ["O", 0.888, 0.0689, 0.673], ["O", 0.4806, 0.3124, 0.5659], ["O", 0.1137, 0.6751, 0.7473], ["Zr", 0.1104, 0.0048, 0.9205], ["O", 0.5537, 0.6662, 0.8747], ["O", 0.712, 0.3612, 0.8205], ["O", 0.9178, 0.3895, 0.8664], ["Zr", 0.7997, 0.9058, 0.6713], ["Hf", 0.2572, 0.6748, 0.7106], ["Zr", 0.3935, 0.8742, 0.5304], ["O", 0.5729, 0.8497, 0.555], ["Hf", 0.5926, 0.0931, 0.9108], ["Zr", 0.2768, 0.6264, 0.6028], ["O", 0.0529, 0.0317, 0.4937], ["Hf", 0.3229, 0.18, 0.8638], ["O", 0.5277, 0.2073, 0.9558], ["O", 0.8657, 0.294, 0.6573], ["O", 0.7254, 0.1344, 0.8639], ["Zr", 0.7688, 0.2012, 0.7063], ["O", 0.8865, 0.4007, 0.5635], ["O", 0.6863, 0.5144, 0.5634], ["O", 0.0802, 0.9791, 0.7569], ["Hf", 0.5048, 0.4824, 0.5536], ["O", 0.273, 0.0792, 0.8129], ["O", 0.5256, 0.515, 0.4912], ["O", 0.1026, 0.5529, 0.5846], ["O", 0.9161, 0.52, 0.4782], ["O", 0.9926, 0.3198, 0.9578], ["O", 0.5401, 0.0437, 0.8011], ["Hf", 0.0176, 0.8284, 0.7346], ["O", 0.6042, 0.4099, 0.6366], ["Zr", 0.896, 0.3605, 0.8046]]}, "definitions": "The barrier for holes is the channel's valence edge less the insulator's, and that for electrons is the insulator's conduction edge less the channel's. By our own rule, the glass's valence edge passes over one filled level for every 20 anions, which in oxides usually puts it 0.2 to 0.7 eV under the highest, and with nitrogen can put it further. Its conduction edge passes over up to as many empty levels that are spread over fewer than ten atoms.", "run_times": ["r²SCAN and HSE06 on the channel's crystal in our DFT code (8 atoms): 40 s on 16 vCPUs (AMD EPYC).", "melt, quench and vibrations of the glass with PET-MAD, 6 runs (99 atoms): 1,323 to 3,395 s each on 4 vCPUs (AMD EPYC, Intel Xeon).", "r²SCAN relaxation of the glass in our DFT code, 6 runs (99 atoms): 97 to 280 s each on 16 vCPUs (AMD EPYC, Intel Xeon).", "levels of the glass in our DFT code, once with HSE06 and twice with dielectric-dependent PBE0, 6 runs (99 atoms): 339 to 911 s each on 16 vCPUs (AMD EPYC, Intel Xeon).", "melt and quench of the insulator on the channel with PET-MAD, 10 runs (224 atoms): 705 to 1,333 s each on 16 vCPUs (AMD EPYC, Intel Xeon).", "r²SCAN relaxation of the stack in our DFT code, 10 runs (224 atoms): 188 to 501 s each on 16 vCPUs (AMD EPYC, Intel Xeon)."]}